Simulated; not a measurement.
{"formula": "YScAg", "space_group": "I4mm", "property": "plasma frequency and Fermi velocity", "method": {"name": "r²SCAN", "program": "The DFT code and BoltzTraP2 26.3.1", "known_error": "In our tests on 28 metals, its plasma frequencies missed the measured ones by 13% in the median and were mostly too high, most of all in the magnets Fe and FeSn, at 1.7 and 2.6 times the measured."}, "notes": ["BoltzTraP2 interpolated the bands from 264 irreducible k-points. The sums over the Fermi surface are at 300 K, without spin–orbit coupling. The plasma frequency is Drude's, unscreened. All electrons are taken to have one mean free path λ, which isn't calculated. Correlations that make electrons heavier are left out.", "These are the figures of the magnetic order that is given, and can change much with that order.", "The remaining notes are on the crystal's structure and ground state.", "r²SCAN can give a metal moments that are too large, or that the real one lacks, and can choose the wrong order."], "caution": "The crystal's structure or ground state is in some doubt; see the notes after the results.", "values": {"plasma_frequency_eV": 3.35, "rms_fermi_velocity_1e5_m_per_s": 3.86, "resistivity_times_mean_free_path_1e-16_ohm_m2": 19.1, "lowest_plasma_frequency_eV": 1.98, "highest_plasma_frequency_eV": 3.86, "resistivity_times_mean_free_path_along_best_axis_1e-16_ohm_m2": 14.7, "resistivity_times_mean_free_path_along_worst_axis_1e-16_ohm_m2": 47.8, "spin_polarisation_of_current_percent": -30}, "structure": {"cell": {"a": 3.524, "c": 11.716}, "sites": [["Y", "2a", 0, 0, 0], ["Sc", "2a", 0, 0, 0.3], ["Ag", "2a", 0, 0, 0.6689]], "relaxed_in": "r²SCAN", "starting_structure": "a calculated one from the Alexandria database"}, "ground_state": {"method": "r²SCAN", "program": "dft", "energy_above_hull_meV_per_atom": 58, "magnetic_order": "ferromagnetic", "kind_of_order_is_decided_in_this_method": false}, "notes_on_the_results": {"notes": ["The plasma frequency is 3.86 eV in the ab plane and 1.98 along c, with a root mean square of 3.35.", "The resistivity times λ is 14.7 × 10⁻¹⁶ Ω m² in the ab plane and 47.8 along c, with a harmonic mean of 19.1.", "The mean plasma frequency is 1.99 eV for the majority spin and 2.70 eV for the minority spin, which add in squares. In these sums the two spins have 0.41 and 0.29 states per eV and atom, with root-mean-square velocities of 2.98 and 4.87 × 10⁵ m/s. With one relaxation time, the current's spin polarisation is 30%, in favour of the minority spin.", "The remaining notes are on the crystal's structure and ground state.", "The magnetic order is undecided, since the lowest states are too close to rank with confidence."]}, "run_times": {"this_property": ["r²SCAN single point with band energies (3 atoms, 3,200 k-points, bands at 108 k-points, spin-polarised): 55 s on 4 vCPUs (AMD EPYC).", "r²SCAN single point with band energies, 2 runs (3 atoms, 3,200 k-points, spin-polarised): 21 s (bands at 320 k-points) and 24 s (bands at 264 k-points) on 16 vCPUs (AMD EPYC).", "BoltzTraP2, band interpolation and Boltzmann transport, 2 runs (3 atoms, 5 bands): 6 s (264 irreducible k-points) and 7 s (108 irreducible k-points) on 4 vCPUs (AMD EPYC).", "Together these used 17 vCPU-minutes."]}}